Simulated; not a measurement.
{"formula": "LiPd2Au5", "space_group": "I4/mmm", "property": "optical response and colour of a metal", "method": {"name": "r²SCAN", "program": "dft", "known_error": "In our tests on 21 metals, its reflectance near 633 nm missed the measured one by 4 percentage points in the median, but by 19 to 28 in copper, TiN and AuAl₂, and in an earlier test by 38 in VN."}, "notes": ["The spectrum is that of independent particles, without local fields or spin–orbit coupling. The free electrons' damping isn't calculated, but taken as 0.1 eV. The transitions between bands are smeared by 0.1 eV, and their lifetimes, which would smooth peaks and dips, are left out.", "A reflectance is a flat surface's at normal incidence, and the colour is that of its mirror reflection in daylight. They and ε are means over polarisations. The film is free-standing and has that mean ε, and the sunlight is AM1.5G. The sphere is far smaller than the wavelength, and a value for a range is a mean over photon energy.", "r²SCAN puts the filled d bands of Au too high, so any transitions from them begin too low, in a true metal by some tenths of an eV.", "The lowest plasmon is taken as the first energy at which ε₁ rises through zero with an ε₂ under 2, or under 5 if that zero is sharp."], "values": {"unscreened_plasma_energy_of_free_electrons_eV": 6.4, "least_unscreened_plasma_energy_over_polarisations_eV": 6.05, "polarisation_of_plasmon_and_onset": "none, as they are those of the mean ε", "lowest_plasmon_eV": null, "interband_onset_eV": null, "reflectance_percent": {"450 nm": 54, "550 nm": 62, "633 nm": 66, "650 nm": 67}, "permittivity_at_633_nm": {"ε1": -10, "ε2": 15}, "interband_ε2": {"0.5 eV": 38, "0.75 eV": 28, "1 eV": 19, "1.25 eV": 18, "1.5 eV": 21, "2 eV": 14, "3 eV": 7.9, "5 eV": 5.1}, "plasmonic_quality_−ε1/ε2_at_633_nm": 0.71, "colour_CIELAB": {"L*": 83, "a*": 0, "b*": 7, "C*": 7}, "sunlight_absorbed_by_an_opaque_piece_percent": 31, "daylight_through_a_10_nm_film_percent": 32, "width_of_hyperbolic_range_eV": 0.0, "absorption_of_a_small_sphere_in_water_um2_per_um3": {"400 to 700 nm": 24, "700 to 1350 nm": 4.8}, "mean_interband_ε2_from_800_to_2500_nm": 23}, "structure": {"cell": {"a": 6.63, "c": 5.98}, "sites": [["Li", "2a", 0, 0, 0], ["Pd", "4c", 0, 0.5, 0], ["Au", "2b", 0, 0, 0.5], ["Au", "8f", 0.25, 0.25, 0.25]], "relaxed_in": "r²SCAN", "starting_structure": "a calculated one from the Alexandria database"}, "ground_state": {"method": "r²SCAN", "program": "dft", "energy_above_hull_meV_per_atom": 25, "magnetic_order": "none"}, "notes_on_the_results": {"notes": ["The free electrons' plasma energy is 6.40 eV (6.6 across c and 6.0 along c). The mean ε₁ first rises through zero at 5.82 eV, but with an ε₂ of 4.5 that is too damped to count as a plasmon. With such a loss a zero counts only if its width is under a fifth of its energy, and this one's width is more than that energy. The mean ε has no plasmon up to 24 eV.", "The mean ε₂ of the transitions between bands is already over 1 at 0.3 eV, the lowest energy that is looked at, so no onset is given.", "The absorption of a small sphere of it in water has no strong, clear peak between 0.5 and 5 eV, but rises to 75 μm² per μm³ by 5 eV. The sphere's plasmon needs ε₁ near −3.5 and a small ε₂.", "From 5.51 eV to 6.76 eV, ε₁ is negative for one polarisation and positive for another, and that is the widest of several such stretches. But to count as hyperbolic it has to be larger in size than ε₂ in both, and no such range is 0.05 eV wide. Within that stretch it comes nearest at 6.08 eV, where ε is −0.17 + 4.5i across c and 0.33 + 4.4i along c."]}, "run_times": {"this_property": ["r²SCAN single point with independent-particle optics (8 atoms, 8×8×8 k-mesh, 119 bands, k·p interpolation between the k-points): 2.7 min on 4 vCPUs (Intel Xeon)."]}}